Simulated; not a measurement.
{"formula": "BaIr2In8", "space_group": "C2/m", "property": "plasma frequency and Fermi velocity", "method": {"name": "r²SCAN", "program": "The DFT code and BoltzTraP2 26.3.1", "known_error": "In our tests on 28 metals, its plasma frequencies missed the measured ones by 13% in the median and were mostly too high, most of all in the magnets Fe and FeSn, at 1.7 and 2.6 times the measured."}, "notes": ["BoltzTraP2 interpolated the bands from 4814 irreducible k-points. The sums over the Fermi surface are at 300 K, without spin–orbit coupling. The plasma frequency is Drude's, unscreened. All electrons are taken to have one mean free path λ, which isn't calculated. Correlations that make electrons heavier are left out."], "values": {"plasma_frequency_eV": 2.58, "rms_fermi_velocity_1e5_m_per_s": 4.47, "resistivity_times_mean_free_path_1e-16_ohm_m2": 36.2, "lowest_plasma_frequency_eV": 2.25, "highest_plasma_frequency_eV": 2.78, "resistivity_times_mean_free_path_along_best_axis_1e-16_ohm_m2": 30.3, "resistivity_times_mean_free_path_along_worst_axis_1e-16_ohm_m2": 46.4}, "structure": {"cell": {"a": 9.249, "b": 11.631, "c": 5.26, "beta": 101.52}, "sites": [["Ba", "2a", 0, 0, 0], ["Ir", "4h", 0, 0.2895, 0.5], ["In", "4g", 0, 0.2909, 0], ["In", "4i", 0.3923, 0, 0.2365], ["In", "8j", 0.2207, 0.1298, 0.5915]], "relaxed_in": "r²SCAN", "starting_structure": "a calculated one from the Alexandria database"}, "ground_state": {"method": "r²SCAN", "program": "dft", "energy_above_hull_meV_per_atom": 108, "magnetic_order": "none"}, "notes_on_the_results": {"notes": ["The plasma frequency is 2.78 eV at 12° from the normal to the bc plane, 2.68 along b and 2.25 at 12° from c, with a root mean square of 2.58. On their own k-mesh, these sums have 0.32 states per eV and atom at the Fermi level.", "The resistivity times λ is 30.3 × 10⁻¹⁶ Ω m² along [101], 35.2 along b and 46.4 at 20° from c, with a harmonic mean of 36.2.", "The remaining notes are on the crystal's structure and ground state.", "Another structure of this formula, one built by analogy with a form of SrIr₂In₈, in space group Pbam, lies 104 meV per atom below the crystal."]}, "run_times": {"this_property": ["r²SCAN single point with band energies, 11 runs (11 atoms, 196 k-points): from 11 s (bands at 88 k-points) to 2.0 min (bands at 1,604 k-points) on 16 vCPUs, summing to 11 min.", "BoltzTraP2, band interpolation and Boltzmann transport, 4 runs (11 atoms, 5 bands): from 2 s (88 irreducible k-points) to 13 s (1,777 irreducible k-points) on 4 vCPUs (AMD EPYC), summing to 22 s.", "BoltzTraP2, band interpolation and Boltzmann transport (11 atoms, 5 bands, 4,814 irreducible k-points): 46 s on 32 vCPUs (AMD EPYC).", "Together these used 3.3 vCPU-hours."]}}